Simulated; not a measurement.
{"formula": "YAlSn2", "space_group": "P4/mmm", "property": "orbital make-up of the electronic states", "method": {"name": "r²SCAN, with Löwdin's projections of the states", "program": "our DFT code", "known_error": "In our tests on 61 crystals, our DFT code and VASP agreed within 0.05 eV on a centre and 1 point on a share nine times in ten, but another choice of orbitals often changes a share by 10 to 60% of itself, and typically moves a centre by 0.1 eV, or by 0.3 for an early metal's d and 0.7 for a metal's p."}, "notes": ["Our DFT code projects the states on free atoms' orbitals, made orthogonal by Löwdin's method, and our own script averages over energy, so counts and shares are approximate.", "A shell's centre is the mean energy of the middle 80% of its filled states, over all its element's atoms, and its marks are the means around their 10% and 90% points. Its count includes its share of the bonds, so a formally empty shell has one too.", "Energies are from the Fermi level, and states are counted down to −17 eV. A shell may have gaps between its marks, so its centre is a mean and needn't be a level. Weight in a distant band can pull a mark far out, and the centre too.", "Densities of states are of both spins, and are converged to about 5%, except beside narrow peaks and in dips. Those at the Fermi level are averaged over about 0.1 eV, so beside a steep edge they take in its tail.", "The rest of the states lies in shells that aren't named, such as most elements' outer s, or in no orbital, as between the atoms. Most metals' empty p shells aren't projected on, so their neighbours' counts and shares take in part of that weight.", "The d shell of Y is wide enough to take in part of the neighbours' states, so its weight in the filled states and at the Fermi level can be too high.", "These states are calculated without spin–orbit coupling, which would split Sn 5p."], "values": {"filled_shells": {"Y 4d": {"electrons_per_atom": 2.4, "centre_eV": -2.85, "lower_mark_eV": -7.1, "upper_mark_eV": -0.5}, "Al 3p": {"electrons_per_atom": 1.9, "centre_eV": -3.55, "lower_mark_eV": -8.9, "upper_mark_eV": -0.6}, "Sn 5s": {"electrons_per_atom": 1.4, "centre_eV": -7.31, "lower_mark_eV": -10.0, "upper_mark_eV": -2.0}, "Sn 5p": {"electrons_per_atom": 2.5, "centre_eV": -3.33, "lower_mark_eV": -7.3, "upper_mark_eV": -0.8}}, "states_at_the_fermi_level_per_eV_per_atom": 0.4, "mean_states_per_eV_per_atom_in_ranges_from_the_fermi_level": {"−1.5 to 0 eV": 0.43, "−0.3 to 0 eV": 0.38, "0 to 0.3 eV": 0.39, "0 to 1.5 eV": 0.48}, "shares_at_the_fermi_level_percent": {"Sn 5p": 36, "Y 4d": 28, "Al 3p": 15, "Sn 5s": 7, "the rest": 14}, "states_at_the_fermi_level_per_eV_per_atom_of_its_element": {"Y 4d": 0.44, "Al 3p": 0.24, "Sn 5s": 0.055, "Sn 5p": 0.29}}, "structure": {"cell": {"a": 4.607, "c": 4.46}, "sites": [["Y", "1a", 0, 0, 0], ["Al", "1c", 0.5, 0.5, 0], ["Sn", "2e", 0, 0.5, 0.5]], "relaxed_in": "r²SCAN", "starting_structure": "a calculated one from the Alexandria database"}, "ground_state": {"method": "r²SCAN", "program": "our DFT code", "energy_above_hull_meV_per_atom": 101, "magnetic_order": "none"}, "notes_on_the_results": {"notes": ["Within 1.5 eV of the Fermi level the density of states, per eV and atom and averaged over about 0.1 eV, is highest (0.60) at the upper end of that range. Within 1.5 eV of the Fermi level it is lowest (0.32) at −0.90 eV."]}, "run_times": {"this_property": ["Our DFT code, r²SCAN single point with density of states (4 atoms, 8×8×8 k-mesh, 2,940-point k-mesh for the density of states): 33 s on 4 vCPUs (Intel Xeon)."]}}